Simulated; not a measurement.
{"formula": "La2Ru2In", "space_group": "C2/c", "property": "Bader charges", "method": {"name": "r²SCAN, with Bader's analysis of the density", "program": "our DFT code", "known_error": "In our tests on over 100 crystals, our DFT code's and VASP's mean charges of an element differed by 0.01 e in the median, and by about 0.3 e at most, in perchlorates, where our DFT code's match a calculation with all the electrons."}, "notes": ["A Bader charge is not an oxidation state: in a salt it's usually smaller, and in an alloy it also counts how the atoms share the space.", "Our own script averages the atoms' charges, and gives any maximum of the density on a bond between two like atoms of a non-metal or metalloid to those atoms.", "Electrons between the atoms, as in an electride, count as an atom's unless the density has a maximum there."], "values": {"mean_charges_e": {"La": 1.2, "Ru": -1.12, "In": -0.16}, "mean_basin_volumes_Å3": {"La": 23.1, "Ru": 24.3, "In": 24.4}}, "structure": {"cell": {"a": 10.46, "b": 6.029, "c": 8.219, "beta": 112.91}, "sites": [["La", "8f", 0.1517, 0.1387, 0.1666], ["Ru", "8f", 0.1479, 0.3346, 0.5362], ["In", "4e", 0, 0.6085, 0.25]], "relaxed_in": "r²SCAN", "starting_structure": "a calculated one from the Open Quantum Materials Database"}, "ground_state": {"method": "r²SCAN", "program": "our DFT code", "energy_above_hull_meV_per_atom": 28, "magnetic_order": "none"}, "run_times": {"this_property": ["Our DFT code, r²SCAN single point with Bader charges (10 atoms, 384 k-points): 18 s on 16 vCPUs (AMD EPYC)."]}}